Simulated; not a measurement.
{"formula": "Li2BeI4", "space_group": "I-42m", "property": "relaxed structure and formation energy", "method": {"name": "r²SCAN+rVV10", "program": "our DFT code"}, "notes": ["A learned potential took the relaxation's first steps, and DFT finished it. No distortion of lower symmetry was looked for, except any that an order of spins or orbitals brings, so the crystal may be unstable against one.", "The values with spin–orbit coupling rest on a further run, with no atom moved. All the others leave it out. In our tests on six compounds, our DFT code and VASP differed by 0.01 eV per atom on average in the coupling's effect on the formation energy.", "The hull is built from a list of measured and predicted phases of these elements, in the same method. Most of those were relaxed by a learned potential and then loosely by DFT, which in a few left the potential's cell as it was.", "The formation energy is relative to bcc Li, hcp Be and solid I₂.", "Our list of phases has no other structure of this formula, so none was compared.", "The gap of a halide in r²SCAN+rVV10 is typically 25 to 35% too narrow, by our tests.", "With spin–orbit coupling a gap in r²SCAN+rVV10 is usually too narrow, so it needn't be nearer the real one than the gap without."], "structure": {"cell": {"a": 6.329, "c": 11.492}, "sites": [["Li", "4d", 0, 0.5, 0.25], ["Be", "2a", 0, 0, 0], ["I", "8i", 0.2282, 0.2282, 0.1141]], "relaxed_in": "r²SCAN+rVV10", "before_relaxation": {"source": "a calculated one, made by putting other elements into a structure from the Materials Project or the Crystallography Open Database and relaxing it with the learned potential PET-OMat", "space_group": "I-42m", "cell": {"a": 6.571, "c": 11.423}, "sites": [["Li", "4d", 0, 0.5, 0.25], ["Be", "2a", 0, 0, 0], ["I", "8i", 0.219, 0.219, 0.1167]]}}, "values": {"formation_energy_eV_per_atom": -1.047, "energy_above_hull_meV_per_atom": 12, "cohesive_energy_eV_per_atom": 2.9, "band_gap_eV": 4.75, "gap_is_direct": true, "least_direct_gap_eV": 4.75, "density_g_per_cm3": 3.83, "volume_Å3_per_atom": 32.88, "magnetic_order": "none", "formation_energy_with_spin_orbit_eV_per_atom": -1.03, "band_gap_with_spin_orbit_eV": 4.42, "least_direct_gap_with_spin_orbit_eV": 4.42, "dimensions_of_bonding": 3, "is_polar": false, "nearest_neighbours_Å": {"Be–I": 2.43, "Li–I": 2.74}, "neighbours": {"Li": "4 I at 2.74 Å [LiI₄ tetrahedron]", "Be": "4 I at 2.43 Å [BeI₄ tetrahedron, angles 107 to 115°]", "I": "1 Be at 2.43 Å and 2 Li at 2.74 Å"}, "lowest_mixture_of_other_formulas": [{"formula": "LiI", "space_group": "Fm-3m", "share_of_atoms": 0.571, "formation_energy_eV_per_atom": -1.365, "structure_is_from": "the Materials Project"}, {"formula": "BeI2", "space_group": "I4_1/acd", "share_of_atoms": 0.429, "formation_energy_eV_per_atom": -0.65, "structure_is_from": "the Materials Project"}], "energy_above_that_mixture_meV_per_atom": 12}, "notes_on_the_results": {"notes": ["Through its 4 I, Li shares corners with 4 Li (Li–I–Li 110°) and 4 Be. Through its 4 I, Be shares corners with 8 Li.", "No moments survive from a start with parallel spins.", "The band gap is direct, at Γ. The valence bands are as high at a point near k = (0.53, 0, 0), to within 0.01 eV. Here k is in the reciprocal axes of the conventional cell."], "on_the_method": {"known_error": "On compounds with a large volume per atom in our tests, it missed measured formation enthalpies by 0.06 eV per atom and volumes by 1.7% on average. Its competing phases and elements may have used any of our builds. Put on one zero, their energies agreed within 0.13 meV per atom in nine of ten, but about one magnetic run in fifty ended in another state."}}, "run_times": {"relaxation_and_ground_state": ["The learned potential PET-MAD, first guess at the structure, which DFT may not use (7 atoms): 13 s on 4 vCPUs (AMD EPYC).", "Our DFT code, r²SCAN+rVV10 single point, 3 runs (7 atoms): from 5 s (32 k-points) to 12 s (36 k-points, spin-polarised) on 4 vCPUs, summing to 26 s.", "Our DFT code, r²SCAN+rVV10 relaxation (7 atoms, 36 k-points, 6 steps): 7 s on 4 vCPUs (Intel Xeon 6975P-C).", "Our DFT code, r²SCAN+rVV10 single point with band energies, 2 runs (7 atoms, 36 k-points): 8 s (bands at 49 k-points) and 11 s (bands at 10 k-points) on 4 vCPUs (Intel Xeon).", "Our DFT code, r²SCAN+rVV10+SOC single point with band energies, 2 runs (7 atoms, 32 k-points): 10 s (with a search for the band edges over many further k-points) and 20 s (bands at 9 k-points) on 4 vCPUs.", "Together these used 6.3 vCPU-minutes."]}}